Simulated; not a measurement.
{"formula": "Ni2ZnIn2", "space_group": "P-3m1", "property": "optical response and colour of a metal", "method": {"name": "r²SCAN", "program": "dft", "known_error": "In our tests on 21 metals, its reflectance near 633 nm missed the measured one by 4 percentage points in the median, but by 19 to 28 in copper, TiN and AuAl₂, and in an earlier test by 38 in VN."}, "notes": ["The spectrum is that of independent particles, without local fields or spin–orbit coupling. The free electrons' damping isn't calculated, but taken as 0.1 eV. The transitions between bands are smeared by 0.1 eV, and their lifetimes, which would smooth peaks and dips, are left out.", "A reflectance is a flat surface's at normal incidence, and the colour is that of its mirror reflection in daylight. They and ε are means over polarisations. The film is free-standing and has that mean ε, and the sunlight is AM1.5G. The sphere is far smaller than the wavelength, and a value for a range is a mean over photon energy. The dip is the lowest clear local minimum from 390 to 750 nm, and its place is only rough.", "The lowest plasmon is taken as the first energy at which ε₁ rises through zero with an ε₂ under 2, or under 5 if that zero is sharp. The strongest peak of energy loss can lie far higher. Over 8 eV ε₁ often grazes zero, so the plasmon can be many eV wide, and another zero could have counted. Its energy hasn't been tested against measurement."], "structure": {"cell": {"a": 4.177, "c": 5.326}, "sites": [["Ni", "2d", "1/3", "2/3", 0.1347], ["Zn", "1a", 0, 0, 0], ["In", "2d", "1/3", "2/3", 0.6539]], "relaxed_in": "r²SCAN", "starting_structure": "a guess, made by putting other elements into a known structure and scaling its cell"}, "values": {"unscreened_plasma_energy_of_free_electrons_eV": 5.78, "least_unscreened_plasma_energy_over_polarisations_eV": 5.32, "polarisation_of_plasmon_and_onset": "across c", "lowest_plasmon_eV": 12.78, "interband_onset_eV": null, "reflectance_percent": {"450 nm": 51, "550 nm": 48, "633 nm": 47, "650 nm": 46}, "permittivity_at_633_nm": {"ε1": 3.9, "ε2": 15}, "dip_in_reflectance": {"wavelength_nm": 690, "reflectance_percent": 46}, "interband_ε2": {"0.5 eV": 32, "0.75 eV": 13, "1 eV": 11, "1.25 eV": 18, "1.5 eV": 14, "2 eV": 15, "3 eV": 14, "5 eV": 8.3}, "colour_CIELAB": {"L*": 75, "a*": 0, "b*": -3, "C*": 3}, "sunlight_absorbed_by_an_opaque_piece_percent": 43, "daylight_through_a_10_nm_film_percent": 27, "width_of_hyperbolic_range_eV": 0.0, "absorption_of_a_small_sphere_in_water_um2_per_um3": {"400 to 700 nm": 15, "700 to 1350 nm": 8.2}, "mean_interband_ε2_from_800_to_2500_nm": 16}, "ground_state": {"method": "r²SCAN", "program": "dft", "energy_above_hull_meV_per_atom": 20, "magnetic_order": "none"}, "notes_on_the_results": {"notes": ["The free electrons' plasma energy is 5.78 eV (6.0 across c and 5.3 along c). The plasmon is given for light polarised across c, where the crystal conducts best. That polarisation's ε₁ first rises through zero at 1.89 eV, but with an ε₂ of 13 that is too damped to count as a plasmon. The lowest zero that is sharp, or has little loss, is the plasmon at 12.78 eV.", "Up to 8 eV, the mean ε₂ of the transitions between bands has local peaks of 18 at 1.2 eV, 17 at 2.5 eV and 14 at 3.9 eV. For light polarised across c, the ε₂ of the transitions between bands is already over 1 at 0.3 eV, the lowest energy that is looked at, so no onset is given. A clear window, in which it stays under 1 just above the plasmon, is looked for only where the plasmon lies under 5 eV.", "Between 0.5 and 5 eV, a small sphere of it in water absorbs with its most prominent peak at 3.32 eV, where its cross-section for each volume is 33 μm² per μm³ and ε is −1.0 + 10i for the polarisation that absorbs most. By 5 eV that cross-section has risen further, to 63. The sphere's plasmon needs ε₁ near −3.5 and a small ε₂.", "From 1.51 eV to 1.88 eV, ε₁ is negative for one polarisation and positive for another, and that is the widest of several such stretches. But to count as hyperbolic it has to be larger in size than ε₂ in both, and no such range is 0.05 eV wide. Within that stretch it comes nearest at 1.62 eV, where ε is −4.4 + 14i across c and 3.6 + 11i along c."]}, "run_times": {"this_property": ["r²SCAN single point with independent-particle optics (5 atoms, 864 k-points, 73 bands, k·p interpolation between the k-points): 64 s on 4 vCPUs (Intel Xeon)."]}}